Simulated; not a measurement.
{"formula": "Cs2NpSnS4", "space_group": "P2/m", "property": "magnetic ground state among collinear orders", "method": {"name": "r²SCAN+rVV10", "program": "dft", "known_error": "On compounds of Ce, Yb and the actinides in our tests, it told rightly whether a magnet has a net moment or is an antiferromagnet in 29 of 41, and gave moments to 30 of 43 that have no magnetic order."}, "notes": ["The moments are spins alone, and a site's is that within a sphere whose radius is about 0.4 of its atom's shortest bond.", "A label such as S1 counts that element's sites, in the structure's order.", "The values with spin–orbit coupling rest on a further run, with no atom moved and the spins started along c. All the others leave it out. A small change in an actinide's spin doesn't show that the coupling matters little.", "A partly filled 5f shell has several states in r²SCAN, and a calculation can end in one that is up to 0.1 eV per atom above the lowest, with another gap and another ranking of the magnetic orders.", "The moments on neptunium are the spins alone, without the orbital moment, which opposes the spin and is usually as large or larger. The real moments on neptunium, and their order, may be quite different, or they may vanish.", "r²SCAN puts the filled 5f levels of neptunium too high and the empty ones too low, so the real gap may be much wider than r²SCAN's."], "caution": "Some of these results are doubtful; see the notes after them.", "values": {"magnetic_order": "antiferromagnetic", "kind_of_order_is_decided_in_this_method": true, "net_moment_μB_per_formula_unit": 0.0, "site_moments_μB": {"Np": [3.0, -3.0], "S1": [0.05, -0.05], "S2": [0.05, -0.05]}, "with_spin_orbit": {"sizes_of_spin_moments_μB": {"Np": 2.83}}, "without_it_on_the_same_k_points": {"sizes_of_spin_moments_μB": {"Np": 3.0}}, "list_of_orders": [{"order": "the ground state's order (spins opposed in none of the Np–Np pairs at 4.15 Å, all at 7.32 Å and none at 8.23 Å)", "energy_meV_per_magnetic_atom": -3.1}, {"order": "spins opposed in none of the Np–Np pairs at 4.15 Å, all at 7.32 Å and all at 8.23 Å", "energy_meV_per_magnetic_atom": -3.1}, {"order": "spins opposed in none of the Np–Np pairs at 4.15 Å, none at 7.32 Å and all at 8.23 Å", "energy_meV_per_magnetic_atom": -0.1}, {"order": "parallel spins", "energy_meV_per_magnetic_atom": 0}, {"order": "spins opposed in all of the Np–Np pairs at 4.15 Å, all at 7.32 Å and all at 8.23 Å", "energy_meV_per_magnetic_atom": 9.8}]}, "structure": {"cell": {"a": 7.315, "b": 4.149, "c": 8.224, "beta": 106.35}, "sites": [["Cs", "1a", 0, 0, 0], ["Cs", "1e", 0.5, 0.5, 0], ["Np", "1f", 0, 0.5, 0.5], ["Sn", "1g", 0.5, 0, 0.5], ["S", "2m", 0.2135, 0, 0.6816], ["S", "2n", 0.2497, 0.5, 0.3173]], "relaxed_in": "r²SCAN+rVV10", "starting_structure": "a calculated one from the Alexandria database"}, "ground_state": {"method": "r²SCAN+rVV10", "program": "dft", "energy_above_hull_meV_per_atom": 48}, "notes_on_the_results": {"notes": ["By their coarse meshes of k-points, the list's energies can be several meV off.", "Spins are parallel out to 4.15 Å, and opposed in all of the Np–Np pairs at 7.31 Å and in none at 8.22 Å. The spins form alternating (100) layers, 7.0 Å apart.", "This is the lowest state found from nine collinear starts. The list's distances and energies, per Np, are from rougher runs with fewer k-points, on the structure relaxed from parallel spins. With the two compared states relaxed and with the full k-points, this state lies 3.2 meV per Np below parallel spins. The list leaves out further states, from +9.9 up."]}}